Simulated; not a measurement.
{"formula": "ZnS", "space_group": "F-43m", "property": "point defect", "of": {"defect": "Cu on Zn's site"}, "method": {"name": "HSE06 supercell at one k-point, with the atoms relaxed from where r²SCAN left them after a search in PBEsol, and corrected for its size, with r²SCAN's changes of energy in a larger supercell of 128 atoms", "program": "VASP 6.6.1, with our DFT code for the band gap and the permittivities, and pydefect 0.10.1 for the correction", "known_error": "Only two deep acceptors' levels were checked, which were 0.06 and 0.13 eV deeper than measured; it binds localised holes less deeply than our study in r²SCAN, by up to 2 eV in the widest gaps; those tests had no larger supercell and no relaxation in the hybrid."}, "notes": ["Where Cu has a partly filled d or f shell, its levels are less sure, since its starting structures and spins are r²SCAN's, and a hybrid too can misplace such a shell.", "Only the nearest neighbours are listed, so longer bonds may be left out.", "The remaining notes are on the crystal's structure and ground state.", "The gap in r²SCAN is typically 20 to 30% too narrow, by our tests."], "caution": "Some of these results are doubtful; see the notes after them.", "structure": {"cell": {"a": 5.39}, "sites": [["Zn", "4a", 0, 0, 0], ["S", "4c", 0.25, 0.25, 0.25]], "relaxed_in": "r²SCAN", "starting_structure": "a measured one from the Crystallography Open Database"}, "values": {"host_band_gap_eV": 3.37, "stable_charges": [0, -1], "further_charges_may_be_stable": true, "transition_levels": [{"charges": "0/-1", "above_valence_band_eV": 1.07, "below_conduction_band_eV": 2.31}], "capture_of_a_carrier": {"charge_before": 0, "captures": "electron", "zero_phonon_line_eV": 2.31, "relaxation_energy_eV": 0.26, "mean_phonon_energy_meV": 33, "huang_rhys_factor": 7.7, "classical_barrier_to_nonradiative_capture_eV": 4.11, "emission_peak_if_radiative_eV": 2.05, "emission_width_at_300_K_eV": 0.29}}, "measured": ["Measured on ZnS (zinc blende, F-43m): defect level above the valence band 1.2 eV (for Cu, acceptor)."], "ground_state": {"method": "r²SCAN", "program": "our DFT code", "energy_above_hull_meV_per_atom": 0, "magnetic_order": "none"}, "notes_on_the_results": {"notes": ["Charges from +1 to −3 were calculated, in a supercell of 54 atoms whose images lie 11.4 Å apart. There, at one mean-value k-point, away from Γ, VASP relaxed 14 defect structures with PBEsol, and then, with r²SCAN, the best at each charge that the defect held. A relaxation stops, often at its first step in the second functional, once it is predicted to gain under 4 meV more in the first or 8 meV in the second, and that gain is counted. One that runs out of steps may have up to 50 meV left. The size correction (after Kumagai and Oba) uses a static permittivity of 8.5.", "VASP then relaxed the perfect cell and four of the defect's structures in HSE06, on the same lattice. The perfect cell's atoms hardly moved. The valence-band top is the perfect cell's highest level, moved by r²SCAN's step from its k-point to the true top, and the gap of 3.4 eV is HSE06's by our DFT code.", "With r²SCAN, VASP also relaxed the states that are stable or nearly so in a larger supercell, of 128 atoms whose images lie 15.2 Å apart, and corrected them likewise. That changed their energies by +0.04 eV at 0 and 0.00 eV at −1. HSE06 wasn't run in that cell, and its energies at those charges are given the same changes.", "As the Fermi level rises through the gap, the defect's charge goes from 0 to −1. (0/−1) lies 1.07 eV above the valence-band top and 2.31 eV below the conduction-band bottom. No positive state was found to be stable in the gap (but no starting structure put a second hole into the first one's distortion).", "Counting from the valence-band top, the study from r²SCAN's energies, in the same gap, has (0/−1) at 1.51 eV. That study's energy at a charge of 0 isn't plain r²SCAN's, whose self-interaction tends to spread a carrier. The trapped hole's energy is taken from its orbital, as calculated in the same structure without that carrier.", "At a charge of −1, it has 4 S at 2.31 Å, where Zn had 4 S at 2.33 Å. At a charge of 0, with one unpaired electron and 59% of the atoms' spin on one Cu, it has 4 S at 2.28 to 2.32 Å, where Zn had 4 S at 2.33 Å.", "The defect's own relaxation in HSE06 gained 0.01 eV at 0 and 0.01 eV at −1. With self-interaction taken out, the study in r²SCAN traps a hole 1.51 eV from the valence-band top, at a charge of 0. Methods can differ by half an eV or more on such a carrier, even on one structure.", "At a charge of 0 the defect can capture an electron from the conduction-band bottom, which frees 2.31 eV. The atoms then move, by 1.4 amu^½ Å in mass-weighted distance, and give 0.26 eV to phonons, so the emission peaks at 2.05 eV. Of that relaxation, 0.12 eV is the correction for the cell's size, mostly for the ions' polarisation beyond it. The motion and its forces are only those within the cell. By the forces that set off that motion, the phonons' mean energy is 33 meV, and so the Huang–Rhys factor is 7.7. That makes the band 0.22 eV wide at half its height in the cold, and 0.29 eV at 300 K. The two states' parabolas cross 4.1 eV up, which is the classical barrier to capture without light. Any error in HSE06's gap passes into these energies. Stiff modes rule the phonons' mean energy, so the Huang–Rhys factor is a lower bound. In our one test, HSE06 put the emission of C in GaN 0.6 eV too low.", "These further numbers aren't settled. A state at a charge of +1 isn't counted, since a carrier is held only weakly or loosely, and a distortion that wasn't calculated might trap it. If it is counted, then by HSE06's own states, at +1, 0 and −1, the uncounted state at a charge of +1 misses being stable by 0.03 eV. The energy of so spread a hole depends on the cell. At its one k-point, the perfect crystal's highest filled level lies 0.09 eV below the valence-band top, and the hole gains up to 0.12 eV by exchange with itself.", "HSE06 often makes so wide a gap too narrow, by a few tenths of an eV or, in the widest, by over 2 eV, so levels may lie further from one edge or both than is given, and one just inside the true gap may be missed."]}, "run_times": {"this_property": ["Our DFT code, r²SCAN single point (2 atoms, 6×6×6 k-mesh): 4 s on 4 vCPUs (AMD EPYC).", "Our DFT code, HSE06 single point (2 atoms, 6×6×6 k-mesh): 4 s on 16 vCPUs (AMD EPYC).", "Our DFT code, r²SCAN single point with band energies (2 atoms, 432 k-points, bands at 4 k-points): 3 s on 4 vCPUs (AMD EPYC).", "Our DFT code, r²SCAN DFPT Γ-point phonons, permittivity and Born charges with their ground state (2 atoms, 7×7×7 k-mesh, 7×7×7 k-mesh for the density and further k-points of its own for the field's response): 7 s on 4 vCPUs (AMD EPYC).", "pydefect, finite-size charge corrections, 26 runs: 2 to 4 s each on 4 vCPUs, summing to 57 s.", "Its runs, timed or not, include those on the perfect crystal, and the semilocal search for the defect's structures."]}}